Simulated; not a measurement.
{"material": "Pd₃In₇", "family": "compounds of solder joints and wire bonds", "design": {"compound": "Pd3In7", "pad": "Pd", "solder": "In"}, "formula": "Pd3In7", "started_from": "a structure of the plain compound from a list of calculated crystals, which a learned potential may have relaxed", "space_group_of_that_start": "Im-3m", "method": "r²SCAN, at 0 K, with the cell and atoms relaxed and without spin–orbit coupling", "check_against_measurements": {"summary": "For plain compounds the change of volume passed its check against diffraction, where differences between two missed by 1.6 percentage points (root mean square, 106 crystals), or 2.1 for those of Fe and Co (19). Differences in the heat missed calorimetry's by 11 kJ for each mole of atoms on 44 crystals, and by 9 on 8 of Fe and Co. Young's modulus was compared with measurements on 15, one of them calculated in another structure, while Fe₃Al, tried later, gave no value. The energy above rivals is unchecked.", "properties": {"change of volume": {"bar": "met", "least_change_taken_as_resolved": "2.2 percentage points"}, "heat of reaction": {"bar": "missed, with an error in a change of 11 kJ for each mole of atoms, against a bar of 8 and 27 for predicting no change", "least_change_taken_as_resolved": "11.1 kJ/mol of atoms"}, "Young's modulus": {"bar": "missed, with an error in a ratio of a factor of 1.33, against a bar of 1.22 and 1.58 for predicting no change", "least_change_taken_as_resolved": "34%"}}}, "warnings": "The compound is in the lowest of the ordered structures that were tried, which isn't always the one that is known, and it may form only when hot or under pressure. Most measured compounds of Cu, Ni, Fe and Co give out more heat than is calculated, so a positive heat needn't mean that one doesn't form. The rivals are the elements and a list of binary compounds, calculated in the same way, with no solid solutions or ternary compounds. Phonons aren't tested.", "volume_change_on_forming_from_the_solid_elements_percent": -6.39, "heat_of_formation_kJ_per_mole_of_atoms": -44.77, "energy_above_its_rivals_kJ_per_mole_of_atoms": -4.16, "rivals_lowest_mixture_by_shares_of_the_atoms": {"In": 0.25, "Pd2In3": 0.75}, "largest_move_of_an_atom_on_relaxing_angstrom": 0.01, "largest_strain_of_the_cells_shape_percent": 0.0, "passes_the_test_of_stability": true, "test_of_stability": "On relaxing, no atom moves by over 0.6 Å and the cell's shape strains by at most 12%. The crystal also lies at most 5 kJ for each mole of atoms above its rivals, or, if the compound without additives already lies above its own rivals, at most 5 kJ more than that.", "volume_cubic_angstrom_per_atom": 21.406, "density_g_per_cm3": 8.711, "structure_before_relaxing": {"cell_angstrom": [[-4.8123, 4.8123, 4.8123], [4.8123, -4.8123, 4.8123], [4.8123, 4.8123, -4.8123]], "symbols": ["In", "In", "In", "In", "In", "In", "In", "In", "In", "In", "In", "In", "In", "In", "Pd", "Pd", "Pd", "Pd", "Pd", "Pd"], "fractional_positions": [[0.75, 0.5, 0.25], [-0.0, 0.32338, 0.0], [-0.0, 0.67662, 0.0], [0.75, 0.25, 0.5], [0.5, 0.75, 0.25], [-0.0, 0.0, 0.67662], [0.32338, 0.0, 0.0], [0.32338, 0.32338, 0.32338], [0.5, 0.25, 0.75], [-0.0, 0.0, 0.32338], [0.67662, 0.0, 0.0], [0.25, 0.75, 0.5], [0.67662, 0.67662, 0.67662], [0.25, 0.5, 0.75], [0.65289, 0.0, 0.65289], [0.0, 0.65289, 0.65289], [0.34711, 0.0, 0.34711], [0.65289, 0.65289, 0.0], [0.34711, 0.34711, 0.0], [0.0, 0.34711, 0.34711]]}, "structure_after_relaxing": {"cell_angstrom": [[-4.7479, 4.7479, 4.7479], [4.7479, -4.7479, 4.7479], [4.7479, 4.7479, -4.7479]], "symbols": ["In", "In", "In", "In", "In", "In", "In", "In", "In", "In", "In", "In", "In", "In", "Pd", "Pd", "Pd", "Pd", "Pd", "Pd"], "fractional_positions": [[0.75, 0.5, 0.25], [0.0, 0.32429, 0.0], [0.0, 0.67571, 0.0], [0.75, 0.25, 0.5], [0.5, 0.75, 0.25], [0.0, 0.0, 0.67571], [0.32429, -0.0, 0.0], [0.32429, 0.32429, 0.32429], [0.5, 0.25, 0.75], [0.0, 0.0, 0.32429], [0.67571, 0.0, 0.0], [0.25, 0.75, 0.5], [0.67571, 0.67571, 0.67571], [0.25, 0.5, 0.75], [0.65216, -0.0, 0.65216], [0.0, 0.65216, 0.65216], [0.34784, -0.0, 0.34784], [0.65216, 0.65216, 0.0], [0.34784, 0.34784, 0.0], [0.0, 0.34784, 0.34784]]}, "hill_moduli_GPa": {"young": 122.3, "bulk": 86.8, "shear": 48.3}, "elastic_constants_in_the_relaxed_structures_axes_GPa": [[161.5, 49.4, 49.4, -0.0, -0.0, -0.0], [49.4, 161.5, 49.4, 0.0, -0.0, -0.0], [49.4, 49.4, 161.5, -0.0, -0.0, -0.0], [-0.0, 0.0, -0.0, 43.8, 0.0, -0.0], [-0.0, -0.0, -0.0, 0.0, 43.8, 0.0], [-0.0, -0.0, -0.0, -0.0, 0.0, 43.8]], "elasticity": "Voigt order xx, yy, zz, yz, xz, xy, with engineering shears, from stresses under strains of about 1% with the atoms relaxed. The moduli are Hill's means for random grains.", "run_times": ["r²SCAN relaxation of the cell, 2 runs (20 atoms): 35 to 140 s each on 16 vCPUs (Intel Xeon).", "r²SCAN relaxation in a strained cell, 3 runs (20 atoms): 53 to 94 s each on 16 vCPUs (AMD EPYC).", "r²SCAN bands in the DFT code (20 atoms): 14 s on 16 vCPUs (AMD EPYC)."]}